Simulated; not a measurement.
{"formula": "Pt2Al3", "space_group": "P-3m1", "property": "surface energy and work function", "of": {"face": "(0 0 0 1)", "termination": "Al, with Pt at 0.97 Å beneath it as cut"}, "method": {"name": "r²SCAN on a slab", "program": "dft", "known_error": "In our r²SCAN tests, work functions were 0.2 eV too low on average and up to 0.7 (37 faces of 16 crystals), and five elements' mean surface energies within 21% of measurement; compounds' are untested."}, "notes": ["The surface stress is rough: in our test on one face of a metal, it went from 0.8 to 1.9 N/m with the mesh and the thickness.", "The cut breaks 19.6 Al–Al (2.87 Å) and 13.0 Pt–Al (2.50 Å) bonds per nm², for the two new faces together.", "The slab is bare and stoichiometric. A learned potential (PET-OMat) chose its cut and starting positions, from which r²SCAN relaxed it. A reconstruction may have been missed, and no other thickness was tried.", "The values leave out spin–orbit coupling."], "caution": "The crystal's structure or ground state is in some doubt; see the notes after the results.", "values": {"surface_energy_J_per_m2": 1.62, "work_function_eV": 4.3, "tensile_surface_stress_averaged_over_directions_N_per_m": 2.1, "outer_atoms_move_out_from_slab_middle_A": {"Al": -0.1}}, "structure": {"cell": {"a": 4.208, "c": 5.196}, "sites": [["Pt", "2d", "1/3", "2/3", 0.1661], ["Al", "1a", 0, 0, 0], ["Al", "2d", "1/3", "2/3", 0.647]], "relaxed_in": "r²SCAN", "starting_structure": "a calculated one from the Materials Project", "slab": {"atoms": 15, "thickness_A": 15.6, "surface_cell": {"a": 4.21, "b": 4.21, "gamma": 120.0}}}, "ground_state": {"method": "r²SCAN", "program": "dft", "energy_above_hull_meV_per_atom": 0, "magnetic_order": "none"}, "notes_on_the_results": {"notes": ["The remaining notes are on the crystal's structure and ground state.", "Learned potentials relaxed some other structures of this formula and put them higher, and DFT didn't calculate them, so one may still be lower."]}, "run_times": {"this_property": ["The learned potential PET-OMat, first guess at the structure, which DFT may not use (5 atoms): 8 s on 4 vCPUs (Intel Xeon).", "The learned potential PET-OMat, screening and relaxations of candidate slabs, 3 runs (at most 112 atoms): from 29 s (1 face) to 3.0 min (13 faces) on 16 vCPUs (AMD EPYC), summing to 4.1 min.", "r²SCAN relaxation in a fixed cell, 4 runs (cell with vacuum): from 26 s (15 atoms, 81 k-points, 4 steps) to 2.6 min (40 atoms, 36 k-points, 4 steps) on 16 vCPUs (Intel Xeon), summing to 6.6 min.", "r²SCAN single point, 4 runs: from 33 s (25 atoms, 169 k-points, cell with vacuum) to 62 s (40 atoms, 78 k-points, cell with vacuum) on 16 vCPUs, summing to 3.2 min.", "r²SCAN single point, 4 runs: from 27 s (5 atoms, 13×13×13 k-mesh) to 87 s (5 atoms, 2,574 k-points) on 4 vCPUs, summing to 3.7 min.", "Together these used 4.0 vCPU-hours.", "These runs were for 4 cuts of its faces together."]}}